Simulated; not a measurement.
{"formula": "YCo3Al2", "space_group": "P6/mmm", "property": "magnetic ground state among collinear orders", "method": {"name": "r²SCAN", "program": "dft", "known_error": "On metals of V to Ni other than oxides and halides in our tests, it told rightly whether a magnet has a net moment or is an antiferromagnet in 82 of 96, made strong magnets' net moments 14% too large on average, and gave moments to 13 of 22 that have no magnetic order. Its competing phases and elements may have used any of our builds. Put on one zero, their energies agreed within 0.13 meV per atom in nine of ten, but about one magnetic run in fifty ended in another state."}, "notes": ["The moments are spins alone, and a site's is that within a sphere whose radius is about 0.4 of its atom's shortest bond.", "r²SCAN puts the magnetic metals Cr, Fe and Co too low in energy beside many of their compounds, so one that has been made can seem unstable, most of all where that element is among its competing phases.", "Plain r²SCAN's moments in the antiferromagnetic metals that we tested were about right where the measured ones are large, but 1 to 2 μB too high where those are about 2 μB or less. Plain r²SCAN also gives moments, small or large, to many metals that have no magnetic order."], "caution": "Some of these results are doubtful; see the notes after them.", "structure": {"cell": {"a": 5.186, "c": 3.799}, "sites": [["Y", "1a", 0, 0, 0], ["Co", "3g", 0.5, 0, 0.5], ["Al", "2c", "1/3", "2/3", 0]], "relaxed_in": "r²SCAN", "starting_structure": "a guess, made by putting other elements into a known structure and scaling its cell"}, "values": {"magnetic_order": "antiferromagnetic", "kind_of_order_is_decided_in_this_method": true, "net_moment_μB_per_formula_unit": 0.0, "site_moments_μB": {"Co": [1.24, -1.24]}, "list_of_orders": [{"order": "the ground state's order (spins opposed in none of the Co–Co pairs at 2.60 Å and all at 3.78 Å)", "energy_meV_per_magnetic_atom": -4.7}, {"order": "parallel spins", "energy_meV_per_magnetic_atom": 0}, {"order": "spins opposed in 1/3 of the Co–Co pairs at 2.60 Å and all at 3.78 Å", "energy_meV_per_magnetic_atom": 42}, {"order": "spins opposed in 1/3 of the Co–Co pairs at 2.60 Å and none at 3.78 Å", "energy_meV_per_magnetic_atom": 47}, {"order": "spins opposed in all of the Co–Co pairs at 2.60 Å and none at 3.78 Å (1.2 μB on only 2/3 of the Co)", "energy_meV_per_magnetic_atom": 82}]}, "ground_state": {"method": "r²SCAN", "program": "dft", "energy_above_hull_meV_per_atom": 89}, "notes_on_the_results": {"notes": ["By their coarse meshes of k-points, the list's energies can be several meV off.", "The crystal's relaxation moved far from the starting structure.", "Another structure of this formula, one built by analogy with a form of YCo₃Ga₂, in space group P6/mmm too but with its atoms arranged differently, lies 39 meV per atom below the crystal.", "Spins are parallel out to 2.59 Å, and opposed in all of the Co–Co pairs at 3.80 Å and in none at 4.49 Å. The spins form alternating (001) layers, 3.8 Å apart.", "This is the lowest state found from 14 collinear starts. The list's distances and energies, per Co, are from rougher runs with fewer k-points, on the structure relaxed from parallel spins. With the two compared states relaxed and with the full k-points, this state lies 8.5 meV per Co below parallel spins. The list leaves out further states, from +64 up."]}}